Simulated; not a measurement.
{"formula": "CdSO4·H2O", "space_group": "P2_1/c", "property": "point defect", "of": {"defect": "F on O's site", "site": ["O", "4e", 0.2771, 0.098, 0.235]}, "method": {"name": "HSE06 supercell at one k-point, with the atoms held where r²SCAN left them after a search in PBEsol, and corrected for its size", "program": "VASP 6.6.1, with our DFT code for the band gap and the permittivities, and pydefect 0.10.1 for the correction"}, "notes": ["Only the nearest neighbours are listed, so longer bonds may be left out.", "The remaining notes are on the crystal's structure and ground state.", "The gap in r²SCAN is typically 20 to 30% too narrow, by our tests."], "caution": "Some of these results are doubtful; see the notes after them.", "values": {"host_band_gap_eV": 5.62, "stable_charges": [1, -1], "transition_levels": [{"charges": "+1/-1", "above_valence_band_eV": 4.01, "below_conduction_band_eV": 1.61}]}, "structure": {"cell": {"a": 7.646, "b": 7.438, "c": 8.168, "beta": 122.5}, "sites": [["Cd", "4e", 0.2162, 0.2389, 0.4547], ["H", "4e", 0.2071, 0.5199, 0.6908], ["H", "4e", 0.4267, 0.0696, 0.3003], ["S", "4e", 0.2562, 0.6185, 0.2425], ["O", "4e", 0.1135, 0.7356, 0.6148], ["O", "4e", 0.1328, -0.0001, 0.7885], ["O", "4e", 0.2771, 0.098, 0.235], ["O", "4e", 0.3302, 0.5142, 0.1349], ["O", "4e", 0.4351, 0.6979, 0.4161]], "relaxed_in": "r²SCAN", "starting_structure": "a calculated one from the Materials Project"}, "ground_state": {"method": "r²SCAN", "program": "our DFT code", "energy_above_hull_meV_per_atom": 0, "magnetic_order": "none"}, "notes_on_the_results": {"notes": ["Charges from +1 to −1 were calculated, in a supercell of 108 atoms whose images lie 10.6 Å apart. There, at one mean-value k-point, away from Γ, VASP relaxed 14 defect structures with PBEsol, and then, with r²SCAN, the best at each charge that the defect held. A relaxation stops, often at its first step in the second functional, once it is predicted to gain under 4 meV more in the first or 8 meV in the second, and that gain is counted. One that runs out of steps may have up to 50 meV left. The size correction (after Kumagai and Oba) uses a static permittivity of 6.5 to 7.8 by axis. Of three sites it is on the one that is lowest at a charge of +1, by 0.42 and 0.45 eV in PBEsol. Its other charges were started only there, and on another site its levels may differ. Of the five sites that O has, only three were calculated.", "VASP then ran HSE06 on four of the defect's structures and on the perfect cell, with the atoms held. Those are the states that were stable in r²SCAN or might become so, and the hybrid hasn't tested any other charge. The valence-band top is the perfect cell's highest level, moved by r²SCAN's step from its k-point to the true top, and the gap of 5.6 eV is HSE06's by our DFT code.", "As the Fermi level rises through the gap, the defect's charge goes from +1 to −1. (+1/−1) lies 4.01 eV above the valence-band top and 1.61 eV below the conduction-band bottom. It takes more than one electron at once (negative U), and there the charge 0 lies 1.42 eV higher.", "Counting from the valence-band top, the study from r²SCAN's energies, in the same gap, has (+1/−1) at 3.89 eV.", "At a charge of +1, it has 2 H at 1.37 Å, where O had 2 H at 0.99 Å. At a charge of −1, it has 2 Cd at 2.09 to 2.14 Å and 2 H at 2.19 to 2.50 Å, where O had 2 H at 0.99 Å, and lies 0.4 Å off the site, and 2 H atoms have moved 1.3 to 1.7 Å off their sites.", "HSE06 often makes so wide a gap too narrow, by a few tenths of an eV or, in the widest, by over 2 eV, so levels may lie further from one edge or both than is given, and one just inside the true gap may be missed."], "on_the_method": {"known_error": "Twenty donors' levels were 0.13 eV from measured ones on average, but the eight deeper than 0.1 eV were 0.3 off and the worst 1.2."}}, "run_times": {"this_property": ["Our DFT code, r²SCAN single point (36 atoms, 3×3×3 k-mesh): 8 s on 4 vCPUs (AMD EPYC).", "Our DFT code, HSE06 single point (36 atoms, 20 k-points): 95 s on 16 vCPUs (AMD EPYC).", "Our DFT code, r²SCAN single point with band energies (36 atoms, 48 k-points, bands at 4 k-points): 8 s on 16 vCPUs (AMD EPYC).", "Our DFT code, r²SCAN DFPT Γ-point phonons, permittivity and Born charges with their ground state (36 atoms, 3×3×3 k-mesh, further k-points of its own for the field's response): 82 s on 16 vCPUs (AMD EPYC).", "pydefect, finite-size charge corrections, 20 runs: 2 to 4 s each on 4 vCPUs, summing to 44 s.", "Its runs, timed or not, include those on the perfect crystal, and the semilocal search for the defect's structures."]}}